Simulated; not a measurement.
{"formula": "Zn5Al", "space_group": "Amm2", "property": "relaxed structure and formation energy", "method": {"name": "r²SCAN", "program": "dft", "known_error": "On alloys and other crystals with few anions or none in our tests, it missed measured formation enthalpies by 0.05 eV per atom and volumes by 1.5% on average. Its competing phases and elements may have used any of our builds. Put on one zero, their energies agreed within 0.13 meV per atom in nine of ten, but about one magnetic run in fifty ended in another state."}, "notes": ["The hull is built from a list of measured and predicted phases of these elements, in the same method. Most of those were relaxed by a learned potential and then loosely by DFT, which in a few left the potential's cell as it was.", "The states at the Fermi level are averaged over about 0.1 eV.", "A label such as Zn1 counts that element's sites, in the structure's order.", "The formation energy is relative to hcp Zn and fcc Al."], "structure": {"cell": {"a": 5.021, "b": 2.639, "c": 13.525}, "sites": [["Zn", "2a", 0, 0, 0], ["Zn", "2a", 0, 0, 0.333], ["Zn", "2a", 0, 0, 0.6662], ["Zn", "2b", 0.5, 0, 0.2222], ["Zn", "2b", 0.5, 0, 0.5586], ["Al", "2b", 0.5, 0, 0.8904]], "relaxed_in": "r²SCAN", "before_relaxation": {"source": "a calculated one from the Alexandria database", "space_group": "Amm2", "cell": {"a": 4.695, "b": 2.615, "c": 15.381}, "sites": [["Zn", "2a", 0, 0, 0], ["Zn", "2a", 0, 0, 0.3288], ["Zn", "2a", 0, 0, 0.6634], ["Zn", "2b", 0.5, 0, 0.1957], ["Zn", "2b", 0.5, 0, 0.5329], ["Al", "2b", 0.5, 0, 0.8673]]}}, "values": {"formation_energy_eV_per_atom": 0.043, "energy_above_hull_meV_per_atom": 43, "cohesive_energy_eV_per_atom": 1.78, "band_gap_eV": 0.0, "states_at_fermi_level_per_eV_per_atom": 0.26, "unenhanced_sommerfeld_coefficient_mJ_per_K2_per_mol_of_atoms": 0.61, "density_g_per_cm3": 6.56, "volume_Å3_per_atom": 14.94, "magnetic_order": "none", "dimensions_of_bonding": 3, "is_polar": true, "nearest_neighbours_Å": {"Zn–Zn": 2.58, "Zn–Al": 2.63}, "neighbours": {"Zn1": "10 Zn at 2.61 to 2.94 Å and 2 Al at 2.92 Å [anticuboctahedron]", "Zn2": "8 Zn at 2.61 to 2.92 Å and 4 Al at 2.94 Å [anticuboctahedron]", "Zn3": "12 Zn at 2.61 to 2.94 Å [anticuboctahedron]", "Zn4": "10 Zn at 2.58 to 2.94 Å and 2 Al at 2.63 Å [anticuboctahedron]", "Zn5": "10 Zn at 2.58 to 2.94 Å and 2 Al at 2.63 Å [anticuboctahedron]", "Al": "10 Zn (4 at 2.63, 2 at 2.92 and 4 at 2.94 Å) and 2 Al at 2.64 Å [anticuboctahedron]"}, "lowest_mixture_of_other_formulas": [{"formula": "Zn", "share_of_atoms": 0.833}, {"formula": "Al", "share_of_atoms": 0.167}], "energy_above_that_mixture_meV_per_atom": 43}, "notes_on_the_results": {"notes": ["DFT reaches this structure both by itself and after a learned potential has taken the relaxation's first steps. No distortion of lower symmetry was looked for, except any that an order of spins or orbitals brings, so the crystal may be unstable against one.", "Another structure of this formula, one from Alexandria in space group P4/mmm, lies 11 meV per atom below the crystal. That structure has a formation energy of 0.033 eV per atom and 14.7 Å³ per atom, and is listed with 6 atoms in its primitive cell. On its own mesh of k-points, that structure's gap is zero in r²SCAN.", "No lower state came from starting with parallel spins."]}, "run_times": {"relaxation_and_ground_state": ["The learned potential PET-MAD, first guess at the structure, which DFT may not use (6 atoms): 22 s on 4 vCPUs (AMD EPYC).", "r²SCAN single point, 5 runs (6 atoms): from 11 s (360 k-points, light settings) to 20 s (360 k-points, spin-polarised, light settings) on 4 vCPUs (Intel Xeon), summing to 75 s.", "r²SCAN relaxation, 6 runs (6 atoms): from 19 s (144 k-points, 7 steps) to 57 s (450 k-points, 11 steps) on 4 vCPUs (Intel Xeon), summing to 3.4 min.", "r²SCAN relaxation (6 atoms, 960 k-points, 9 steps): 13 s on 16 vCPUs (AMD EPYC).", "r²SCAN single point with band energies (6 atoms, 540 k-points, bands at 412 k-points): 11 s on 16 vCPUs (Intel Xeon).", "Together these used 27 vCPU-minutes."]}}